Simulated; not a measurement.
{"series": "A molecule breaks one of a surface atom's bonds (the etchant: HF; the surface: α-cristobalite SiO₂(101) with 4.9 single silanols per nm²; the site: 1; the bond: to OH; the atom's end groups: (OH); the atom's bonds to the solid: 3; the reacting element: Sn)", "what_changes": "the proton's relay", "about": "These values are gathered from the members' own records, and the series may have further members that aren't given here. A pair of members is compared in the methods that have both. The methods disagree on it if two put it in opposite orders, each by more than any stated margin, and it's otherwise too close to tell if one is within that margin. Signs are counted likewise. A percentage is null where the mean size is within the margin. Agreement between methods doesn't show that they're right.", "quantities": [{"quantity": "the adsorption energy, in eV", "methods_and_checks": ["Plane-wave PAW DFT on slabs in VASP 6.6.1, with no zero-point terms. A learned potential proposed the structures, r²SCAN+rVV10 converged them, and any other method is a single point on those. Where 17 saddles from the same search were set against experiments, mostly for small molecules on silicon and metals, r²SCAN+rVV10's energy from the gas was off by 0.38 eV on average (70% of their mean size), and too low in 16. Against seven measured activation energies of eliminations from silanes, halodisilanes and germanes in the gas, r²SCAN+rVV10 with zero-point terms was off by 0.18 eV on average (8%), and missed our mark on the changes between like reactions (0.28 eV off, or about 100% of their mean size). On those molecules ωB97M-V (7%) and CCSD(T) (5%) met our marks. The highest step of one atom's removal didn't predict the measured activation energies of eight whole etches of Si and SiO₂, and missed our mark. Three of those, all by halogens or their atoms, had a stage for which no path to a stable product was found, and the other five were off by 0.8 eV on average (about 80%). These checks, and any counts of repeated searches, are from calculations in our DFT code, another code. The quickest 26 of 28 steps that were searched afresh in both codes had the same sort of outcome, though in one a search found only a part of the path. Their r²SCAN+rVV10 barriers and other energies differed by a mean 0.018 eV (under 2%), and by at most 0.05 eV but for two reaction energies (0.13 and 0.28 eV), whose searches probably found different products. The other 2 weren't compared. RPBE has no dispersion term, so can put a state that dispersion binds, as it does a large adsorbed molecule, far too high. The methods' agreement is therefore also counted without it. A value “on a cluster” is a hybrid's on the slab, corrected to the named method on a cluster that is cut from it, and so isn't independent of that hybrid's."], "members": [{"member": "H₂O", "note": "Its own record lists a doubt. Its path starts with one bond already parted, for which no saddle was located.", "r²SCAN+rVV10": -1.75, "CCSD(T) on a cluster": -1.41, "HSE06-D3(BJ)": -1.51, "rev-vdW-DF2": -1.54, "RPBE": -0.82, "ωB97M-V on a cluster": -1.53}, {"member": "none", "note": "Its own record lists a doubt. Its path starts with one bond already parted, for which no saddle was located.", "r²SCAN+rVV10": -0.65, "CCSD(T) on a cluster": -0.54, "HSE06-D3(BJ)": -0.6, "rev-vdW-DF2": -0.61, "RPBE": -0.37, "ωB97M-V on a cluster": -0.57}], "agreement": {"margin": 0.03, "all methods but CCSD(T) on a cluster and RPBE and ωB97M-V on a cluster": {"on_each_member's_sign": {"agree": 2, "disagree": 0}, "on_each_pair's_order": {"agree": 1, "disagree": 0}}, "all methods": {"on_each_member's_sign": {"agree": 2, "disagree": 0}, "on_each_pair's_order": {"agree": 1, "disagree": 0}}, "HSE06-D3(BJ) against r²SCAN+rVV10": {"on_each_member's_sign": {"agree": 2, "disagree": 0}, "on_each_pair's_order": {"agree": 1, "disagree": 0}, "mean_difference": 0.145, "mean_absolute_difference_as_percent_of_the_mean_size": 12.1, "mean_absolute_difference_in_changes_between_members_as_percent_of_their_mean_size": 17.3}, "rev-vdW-DF2 against r²SCAN+rVV10": {"on_each_member's_sign": {"agree": 2, "disagree": 0}, "on_each_pair's_order": {"agree": 1, "disagree": 0}, "mean_difference": 0.125, "mean_absolute_difference_as_percent_of_the_mean_size": 10.4, "mean_absolute_difference_in_changes_between_members_as_percent_of_their_mean_size": 15.5}, "CCSD(T) on a cluster against r²SCAN+rVV10": {"on_each_member's_sign": {"agree": 2, "disagree": 0}, "on_each_pair's_order": {"agree": 1, "disagree": 0}, "mean_difference": 0.225, "mean_absolute_difference_as_percent_of_the_mean_size": 18.8, "mean_absolute_difference_in_changes_between_members_as_percent_of_their_mean_size": 20.9}, "RPBE against r²SCAN+rVV10": {"on_each_member's_sign": {"agree": 2, "disagree": 0}, "on_each_pair's_order": {"agree": 1, "disagree": 0}, "mean_difference": 0.605, "mean_absolute_difference_as_percent_of_the_mean_size": 50.4, "mean_absolute_difference_in_changes_between_members_as_percent_of_their_mean_size": 59.1}, "ωB97M-V on a cluster against r²SCAN+rVV10": {"on_each_member's_sign": {"agree": 2, "disagree": 0}, "on_each_pair's_order": {"agree": 1, "disagree": 0}, "mean_difference": 0.15, "mean_absolute_difference_as_percent_of_the_mean_size": 12.5, "mean_absolute_difference_in_changes_between_members_as_percent_of_their_mean_size": 12.7}}}, {"quantity": "the reaction energy, in eV", "methods_and_checks": ["Plane-wave PAW DFT on slabs in VASP 6.6.1, with no zero-point terms. A learned potential proposed the structures, r²SCAN+rVV10 converged them, and any other method is a single point on those. Where 17 saddles from the same search were set against experiments, mostly for small molecules on silicon and metals, r²SCAN+rVV10's energy from the gas was off by 0.38 eV on average (70% of their mean size), and too low in 16. Against seven measured activation energies of eliminations from silanes, halodisilanes and germanes in the gas, r²SCAN+rVV10 with zero-point terms was off by 0.18 eV on average (8%), and missed our mark on the changes between like reactions (0.28 eV off, or about 100% of their mean size). On those molecules ωB97M-V (7%) and CCSD(T) (5%) met our marks. The highest step of one atom's removal didn't predict the measured activation energies of eight whole etches of Si and SiO₂, and missed our mark. Three of those, all by halogens or their atoms, had a stage for which no path to a stable product was found, and the other five were off by 0.8 eV on average (about 80%). These checks, and any counts of repeated searches, are from calculations in our DFT code, another code. The quickest 26 of 28 steps that were searched afresh in both codes had the same sort of outcome, though in one a search found only a part of the path. Their r²SCAN+rVV10 barriers and other energies differed by a mean 0.018 eV (under 2%), and by at most 0.05 eV but for two reaction energies (0.13 and 0.28 eV), whose searches probably found different products. The other 2 weren't compared. RPBE has no dispersion term, so can put a state that dispersion binds, as it does a large adsorbed molecule, far too high. The methods' agreement is therefore also counted without it. A value “on a cluster” is a hybrid's on the slab, corrected to the named method on a cluster that is cut from it, and so isn't independent of that hybrid's. A relay comes back unchanged, so it can't change this energy. Any differences here only show which forms of the surface and the product each case's search found."], "members": [{"member": "H₂O", "note": "Its own record lists a doubt.", "r²SCAN+rVV10": -0.09, "CCSD(T) on a cluster": -0.08, "HSE06-D3(BJ)": -0.09, "rev-vdW-DF2": -0.07, "RPBE": -0.25, "ωB97M-V on a cluster": -0.11}, {"member": "none", "note": "Its own record lists a doubt.", "r²SCAN+rVV10": -0.1, "CCSD(T) on a cluster": -0.08, "HSE06-D3(BJ)": -0.09, "rev-vdW-DF2": -0.07, "RPBE": -0.25, "ωB97M-V on a cluster": -0.11}], "agreement": {"margin": 0.03, "all methods but CCSD(T) on a cluster and RPBE and ωB97M-V on a cluster": {"on_each_member's_sign": {"agree": 2, "disagree": 0}, "on_each_pair's_order": {"agree": 0, "disagree": 0, "too_close_to_tell": 1}}, "all methods": {"on_each_member's_sign": {"agree": 2, "disagree": 0}, "on_each_pair's_order": {"agree": 0, "disagree": 0, "too_close_to_tell": 1}}, "HSE06-D3(BJ) against r²SCAN+rVV10": {"on_each_member's_sign": {"agree": 2, "disagree": 0}, "on_each_pair's_order": {"agree": 0, "disagree": 0, "too_close_to_tell": 1}, "mean_difference": 0.005, "mean_absolute_difference_as_percent_of_the_mean_size": 5.3, "mean_absolute_difference_in_changes_between_members_as_percent_of_their_mean_size": null}, "rev-vdW-DF2 against r²SCAN+rVV10": {"on_each_member's_sign": {"agree": 2, "disagree": 0}, "on_each_pair's_order": {"agree": 0, "disagree": 0, "too_close_to_tell": 1}, "mean_difference": 0.025, "mean_absolute_difference_as_percent_of_the_mean_size": 26.3, "mean_absolute_difference_in_changes_between_members_as_percent_of_their_mean_size": null}, "CCSD(T) on a cluster against r²SCAN+rVV10": {"on_each_member's_sign": {"agree": 2, "disagree": 0}, "on_each_pair's_order": {"agree": 0, "disagree": 0, "too_close_to_tell": 1}, "mean_difference": 0.015, "mean_absolute_difference_as_percent_of_the_mean_size": 15.8, "mean_absolute_difference_in_changes_between_members_as_percent_of_their_mean_size": null}, "RPBE against r²SCAN+rVV10": {"on_each_member's_sign": {"agree": 2, "disagree": 0}, "on_each_pair's_order": {"agree": 0, "disagree": 0, "too_close_to_tell": 1}, "mean_difference": -0.155, "mean_absolute_difference_as_percent_of_the_mean_size": 163.2, "mean_absolute_difference_in_changes_between_members_as_percent_of_their_mean_size": null}, "ωB97M-V on a cluster against r²SCAN+rVV10": {"on_each_member's_sign": {"agree": 2, "disagree": 0}, "on_each_pair's_order": {"agree": 0, "disagree": 0, "too_close_to_tell": 1}, "mean_difference": -0.015, "mean_absolute_difference_as_percent_of_the_mean_size": 15.8, "mean_absolute_difference_in_changes_between_members_as_percent_of_their_mean_size": null}}}]}